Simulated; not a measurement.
{"formula": "ZnSnSbP", "space_group": "I2_12_12_1", "property": "dielectric response", "method": {"name": "r²SCAN perturbation theory for the field, and r²SCAN+rVV10 finite displacements for the vibrations, at 0 K", "program": "dft", "known_error": "In our tests against measurements, in r²SCAN, electronic permittivities were typically 5% off (81 crystals)."}, "notes": ["The remaining notes are on the crystal's structure and ground state.", "The ground state's two gaps alone don't show whether spin–orbit coupling has inverted the bands.", "With spin–orbit coupling a gap in r²SCAN+rVV10 is usually too narrow, unless the bands are inverted, so it needn't be nearer the real one than the gap without."], "caution": "Some of these results are doubtful; see the notes after them.", "values": {"static_permittivity": null, "electronic_permittivity": null, "ionic_permittivity": null, "refractive_index": null, "principal_refractive_indices": null, "birefringence": null, "reflectance_below_the_gap": null, "electronic_polarisability_Å3_per_formula_unit": null, "static_permittivity_tensor": null, "electronic_permittivity_tensor": null, "born_charges_e": null, "infrared_active_frequencies_cm-1": null, "permittivity_that_each_adds": null, "other_optical_frequencies_cm-1": null, "highest_polar_longitudinal_frequency_cm-1": null}, "structure": {"cell": {"a": 5.919, "b": 5.958, "c": 12.005}, "sites": [["Zn", "4c", 0, 0.25, 0.1041], ["Sn", "4c", 0, 0.25, 0.6178], ["Sb", "4a", 0.2104, 0, 0.25], ["P", "4b", 0.25, 0.487, 0]], "relaxed_in": "r²SCAN+rVV10", "starting_structure": "a calculated one from the Open Quantum Materials Database"}, "ground_state": {"method": "r²SCAN+rVV10", "program": "dft", "energy_above_hull_meV_per_atom": 56, "magnetic_order": "none"}, "notes_on_the_results": {"notes": ["The numbers that follow are only as calculated, and are too unsure to count as results. In r²SCAN+rVV10 the least direct gap is only 0.16 eV, under our limit of 0.3 eV, below which the response to a field may not be converged.", "Electronic permittivity ε∞, with the ions held: 14.95 along a, 15.47 along b and 14.55 along c, with a mean of 14.99. Well below the gap and above the vibrations, the mean gives a refractive index of 3.871, and the birefringence is 0.119. The least direct gap is only 0.16 eV in r²SCAN+rVV10, whose gaps are usually too narrow, so the electronic permittivity and the figures that grow with it may be too large. In our tests r²SCAN's ε∞ was 7% above measurement in GaAs, but 29% in Cu₂O, whose band edge has d states.", "Born charges in e, as means over directions: Zn +1.72, Sn +2.20 (principal values +1.89, +2.28 and +2.42), Sb −1.51 (principal values −2.18, −1.27 and −1.08), P −2.41 (principal values −2.77, −2.49 and −1.96).", "Static permittivity, with the ions free and the cell held: 17.3 along a, 17.4 along b and 16.5 along c, with a mean of 17.0. Of the 2.05 that the ions add to the mean permittivity, 0.51 comes from the vibration at 295 cm⁻¹ (kinetic energy 80% P and 12% Sn), 0.45 from that at 298 cm⁻¹ (79% P and 12% Sn) and 0.29 from that at 301 cm⁻¹ (86% P and 11% Zn). The lowest vibration that adds 0.1 or more is at 189 cm⁻¹ (58% Sb and 33% Zn), and adds 0.24. The polar vibrations' mean frequency, weighted by what each adds and taken over inverse squares, is 225 cm⁻¹. That leaves out those under 76 cm⁻¹, which together add only 0.08.", "Optical vibrations at Γ, without the longitudinal shift, run from 60 to 308 cm⁻¹, and number 21. The lowest optical vibration's kinetic energy is 43% Sn, 26% Zn, 21% Sb and 11% P, and the highest one's 92% P. With the field that a long polar wave brings, the highest frequency in any direction is 313 cm⁻¹, and that vibration's kinetic energy is 85% P.", "Spin–orbit coupling more than halves the gap in r²SCAN+rVV10, so these values, which leave it out, may be far off.", "The remaining notes are on the crystal's structure and ground state.", "In r²SCAN+rVV10, a gap as narrow as this crystal's is often half the real one, or less."]}, "run_times": {"this_property": ["r²SCAN+rVV10 finite-difference Γ-point phonons with their ground state (8 atoms, 200 k-points): 82 s on 16 vCPUs (AMD EPYC).", "r²SCAN DFPT permittivity and Born charges with their ground state (8 atoms, 200 k-points, 1,600-point k-mesh for the density and further k-points of its own for the field's response): 2.2 min on 16 vCPUs (AMD EPYC).", "Together these used 57 vCPU-minutes."]}}